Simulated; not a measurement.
{"formula": "NaSm(SeO3)(SeO4)", "space_group": "P2_1/c", "property": "refractive index and optical absorption", "method": {"name": "r²SCAN by independent particles, moved to HSE06's gap, without excitons, local fields, phonons or spin–orbit coupling", "program": "our DFT code", "known_error": "We have no test with 4f electrons held in the core, and in our tests on 54 other crystals with direct gaps over 1.2 eV, it missed the refractive index measured below the gap by 3% on average."}, "notes": ["Local fields, which are strong in a molecule or a molecular ion, would lower the index most along its bonds, and can halve the birefringence. The 4f electrons of Sm are held in the core, so every transition from or to them is missing, and the real crystal can absorb light below these onsets.", "Coordinates of k are in the reciprocal axes of the conventional cell.", "The remaining notes are on the crystal's structure and ground state.", "Sm is calculated as trivalent, with its 4f electrons held in the core, so their moment and levels are left out. Its PAW file is pslibrary's, regenerated with an added f projector that was set by agreement with VASP.", "Sm's empty 4f level may really lie below the conduction band, and narrow the gap.", "The gap in r²SCAN is usually too narrow, unless a real 4f level lies inside it."], "values": {"refractive_index_at_long_wavelengths": 1.8, "electronic_permittivity": 3.24, "refractive_index_at_589_nm": 1.83, "refractive_index_at_589_nm_by_polarisation": {"at 29° from a": 1.76, "along b": 1.83, "at 30° from c": 1.88}, "birefringence_at_long_wavelengths": 0.109, "birefringence_at_589_nm": 0.116, "abbe_number": 45, "onset_of_direct_absorption_at_1_per_μm_eV": 5.65, "onset_above_band_gap_eV": 0.24, "onset_of_direct_absorption_at_10_per_μm_eV": 6.19, "direct_absorption_at_589_nm_per_μm": 0, "efficiency_of_an_ideal_solar_cell_0.5_μm_thick_by_direct_absorption_percent": 0.0}, "structure": {"cell": {"a": 10.628, "b": 6.915, "c": 8.265, "beta": 91.28}, "sites": [["Na", "4e", 0.0634, 0.1263, 0.3113], ["Sm", "4e", 0.4164, 0.6522, 0.6948], ["Se", "4e", 0.1601, 0.644, 0.4584], ["Se", "4e", 0.328, 0.1723, 0.5539], ["O", "4e", 0.0568, 0.6812, 0.953], ["O", "4e", 0.1166, 0.0276, 0.834], ["O", "4e", 0.1875, 0.5661, 0.6455], ["O", "4e", 0.3051, 0.7224, 0.4221], ["O", "4e", 0.3419, 0.1174, 0.3577], ["O", "4e", 0.4082, 0.5025, 0.1607], ["O", "4e", 0.4478, 0.1581, 0.0652]], "relaxed_in": "r²SCAN", "starting_structure": "a measured one from the Crystallography Open Database"}, "ground_state": {"method": "r²SCAN", "program": "our DFT code", "energy_above_hull_meV_per_atom": 0, "magnetic_order_without_4f_moments": "none"}, "notes_on_the_results": {"notes": ["Every transition is moved up by 1.08 eV, which makes the least direct gap 5.42 eV, as in HSE06. That is also its band gap.", "The transition across r²SCAN's least direct gap, at the zone-boundary point k = (0.5, 0, 0), is forbidden or nearly so: its Kane energy 2|p|²/m is under 0.01 eV. The first transition at that point whose mean Kane energy is 1 eV or more lies 0.91 eV higher.", "Some polarisation reaches 1 per μm at 5.53 eV, and at 5.91 eV all of them do, a spread of 0.38 eV. The first polarisation lies along b and the last at 13° from c, 90° apart.", "Up to 12 eV, the mean ε₂, smoothed by 0.1 eV, has a peak of 3.8 at 9.1 eV.", "The onsets share the error of HSE06's gap. In our tests on crystals other than halides to which it gave 4 to 6 eV, HSE06 missed 14 measured band gaps by 0.4 eV on average, nearly always too narrow, and 28 edges of absorption by as much, either way."]}, "run_times": {"this_property": ["Our DFT code, HSE06 single point with band energies (44 atoms, 12 k-points, bands at 6 k-points): 12 min on 16 vCPUs (Intel Xeon).", "Our DFT code, r²SCAN single point with independent-particle optics (44 atoms, 36 k-points, 18-point k-mesh for the optics, 338 bands, k·p interpolation between the k-points): 2.0 min on 16 vCPUs (Intel Xeon).", "Our DFT code, r²SCAN single point with independent-particle optics (44 atoms, 36 k-points, 1 k-point for the optics, 95 empty bands): 52 s on 16 vCPUs (Intel Xeon).", "Together these used 3.9 vCPU-hours."]}}